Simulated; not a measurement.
{"formula": "MgNi5As3", "space_group": "Cmcm", "property": "optical response and colour of a metal", "method": {"name": "r²SCAN", "program": "dft", "known_error": "In our tests on 21 metals, its reflectance near 633 nm missed the measured one by 4 percentage points in the median, but by 19 to 28 in copper, TiN and AuAl₂, and in an earlier test by 38 in VN."}, "notes": ["The spectrum is that of independent particles, without local fields or spin–orbit coupling. The free electrons' damping isn't calculated, but taken as 0.1 eV. The transitions between bands are smeared by 0.1 eV, and their lifetimes, which would smooth peaks and dips, are left out.", "A reflectance is a flat surface's at normal incidence, and the colour is that of its mirror reflection in daylight. They and ε are means over polarisations. The film is free-standing and has that mean ε, and the sunlight is AM1.5G. The sphere is far smaller than the wavelength, and a value for a range is a mean over photon energy.", "The lowest plasmon is taken as the first energy at which ε₁ rises through zero with an ε₂ under 2, or under 5 if that zero is sharp. The strongest peak of energy loss can lie far higher. Over 8 eV ε₁ often grazes zero, so the plasmon can be many eV wide, and another zero could have counted. Its energy hasn't been tested against measurement."], "structure": {"cell": {"a": 3.57, "b": 12.417, "c": 11.605}, "sites": [["Mg", "4c", 0, 0.084, 0.25], ["Ni", "4a", 0, 0, 0], ["Ni", "8f", 0, 0.1961, 0.562], ["Ni", "8f", 0, 0.4479, 0.1437], ["As", "4c", 0, 0.8628, 0.25], ["As", "8f", 0, 0.3788, 0.5514]], "relaxed_in": "r²SCAN", "starting_structure": "a calculated one from the Alexandria database"}, "values": {"unscreened_plasma_energy_of_free_electrons_eV": 2.53, "least_unscreened_plasma_energy_over_polarisations_eV": 2.35, "polarisation_of_plasmon_and_onset": "along a", "lowest_plasmon_eV": 18.23, "interband_onset_eV": null, "reflectance_percent": {"450 nm": 45, "550 nm": 52, "633 nm": 59, "650 nm": 59}, "permittivity_at_633_nm": {"ε1": -5.6, "ε2": 18}, "interband_ε2": {"0.5 eV": 73, "0.75 eV": 50, "1 eV": 33, "1.25 eV": 29, "1.5 eV": 26, "2 eV": 17, "3 eV": 9.2, "5 eV": 7.4}, "plasmonic_quality_−ε1/ε2_at_633_nm": 0.32, "colour_CIELAB": {"L*": 78, "a*": 2, "b*": 9, "C*": 9}, "sunlight_absorbed_by_an_opaque_piece_percent": 42, "daylight_through_a_10_nm_film_percent": 32, "width_of_hyperbolic_range_eV": 0.0, "absorption_of_a_small_sphere_in_water_um2_per_um3": {"400 to 700 nm": 22, "700 to 1350 nm": 5.3}, "mean_interband_ε2_from_800_to_2500_nm": 39}, "ground_state": {"method": "r²SCAN", "program": "dft", "energy_above_hull_meV_per_atom": 46, "magnetic_order": "none"}, "notes_on_the_results": {"notes": ["The free electrons' plasma energy is 2.53 eV (2.8 along a, 2.4 along b and 2.4 along c). The plasmon is given for light polarised along a, where the crystal conducts best. That polarisation's ε₁ first rises through zero at 0.84 eV, but with an ε₂ of 31 that is too damped to count as a plasmon. The lowest zero that is sharp, or has little loss, is the plasmon at 18.23 eV.", "Up to 8 eV, the mean ε₂ of the transitions between bands has a local peak of 7.7 at 4.8 eV. For light polarised along a, the ε₂ of the transitions between bands is already over 1 at 0.3 eV, the lowest energy that is looked at, so no onset is given. A clear window, in which it stays under 1 just above the plasmon, is looked for only where the plasmon lies under 5 eV.", "At 633 nm, depending on the polarisation, it reflects 57% along a, 62% along b and 58% along c, a contrast of 6 points by the unrounded values.", "The absorption of a small sphere of it in water has no strong, clear peak between 0.5 and 5 eV, but rises to 51 μm² per μm³ by 5 eV. The sphere's plasmon needs ε₁ near −3.5 and a small ε₂.", "From 2.96 eV to 3.88 eV, ε₁ is negative for one polarisation and positive for another, and that is the widest of several such stretches. But to count as hyperbolic it has to be larger in size than ε₂ in both, and no such range is 0.05 eV wide. Within that stretch it comes nearest at 3.70 eV, where ε is 1.1 + 7.1i along a, −0.67 + 6.9i along b and −1.0 + 6.6i along c."]}, "run_times": {"this_property": ["r²SCAN single point with independent-particle optics (18 atoms, 240 k-points, 120-point k-mesh for the optics, 276 bands, k·p interpolation between the k-points): 2.0 min on 16 vCPUs (Intel Xeon)."]}}